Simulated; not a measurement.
{"formula": "Y3Co2Sn3", "space_group": "Cmcm", "property": "electric field gradients and quadrupole couplings", "method": {"name": "r²SCAN", "program": "dft", "known_error": "In our tests on 74 crystals, none a known magnet or with a U, 83 quadrupole couplings lay typically 10% from the measured ones, but small ones can be far off, and in four salts with nearly degenerate d orbitals Fe's Mössbauer splittings were mostly 1.6 to 3 times too large."}, "notes": ["The gradients are for atoms at rest. Vzz is the tensor's principal value of largest size. A coupling is the size of eQVzz/h, for the isotope's tabulated quadrupole moment Q (Stone, IAEA, INDC(NDS)-0833, 2021). A site's number counts its element's sites in the structure's order.", "Spin–orbit coupling is left out, which can move the gradients at and beside Sn. In our tests it moved some heavy elements' by next to nothing, and Bi's in Bi₂Se₃ by over half.", "The gradients are those of the magnetic state, whose order, uneven filling of the orbitals or slight distortion can give a site a gradient or an asymmetry that the structure's symmetry forbids. Where it makes a site's atoms differ, the largest is given. An NQR line leaves out the hyperfine field of that order, which would split it.", "The remaining notes are on the crystal's structure and ground state.", "r²SCAN puts the magnetic metals Cr, Fe and Co too low in energy beside many of their compounds, so one that has been made can seem unstable, most of all where that element is among its competing phases.", "r²SCAN can give a metal moments that are too large, or that the real one lacks, and can choose the wrong order."], "caution": "Some of these results are doubtful; see the notes after them.", "values": {"sites": {"Y1": {"Vzz_1e21_V_per_m2": 2.69, "asymmetry": 0.19}, "Y2": {"Vzz_1e21_V_per_m2": -4.24, "asymmetry": 0.29}, "Co": {"Vzz_1e21_V_per_m2": 4.48, "asymmetry": 0.47, "Vzz_axis": "towards a neighbouring Sn", "isotope": "59Co", "quadrupole_coupling_size_MHz": 45.5, "highest_NQR_line_MHz": 9.51}, "Sn1": {"Vzz_1e21_V_per_m2": -2.64, "asymmetry": 0.65}, "Sn2": {"Vzz_1e21_V_per_m2": 19.0, "asymmetry": 0.17}}}, "structure": {"cell": {"a": 4.464, "b": 10.882, "c": 14.788}, "sites": [["Y", "4c", 0, 0.1435, 0.25], ["Y", "8f", 0, 0.423, 0.1094], ["Co", "8f", 0, 0.3007, 0.6109], ["Sn", "4c", 0, 0.8466, 0.25], ["Sn", "8f", 0, 0.1343, 0.0375]], "relaxed_in": "r²SCAN", "starting_structure": "a calculated one from the Alexandria database"}, "ground_state": {"method": "r²SCAN", "program": "dft", "energy_above_hull_meV_per_atom": 81, "magnetic_order": "antiferromagnetic"}, "notes_on_the_results": {"notes": ["By Löwdin's projections, Co's d orbitals hold 7.85 electrons, and dxy + dx²−y² − (dxz + dyz)/2 − dz² is +0.05, with z along the axis of Vzz. These counts move charge from anions to cations, so they compare only between sites with like neighbours, and to about 0.03 electron. A positive imbalance makes Vzz more positive, but uneven p orbitals, which aren't counted, often outweigh it.", "At Y1, Y2, Sn1 and Sn2, a coarser mesh of k-points may change the gradient by up to a quarter, or by 0.04 × 10²¹ V/m² where it is small.", "The remaining notes are on the crystal's structure and ground state.", "In its magnetic order, a distortion strains the crystal by up to 0.2% and shifts atoms by up to 0.03 Å, which is averaged out in the structure that is given."]}, "run_times": {"this_property": ["r²SCAN single point with electric field gradients, 2 runs (32 atoms, spin-polarised): 5.4 min (80 k-points) and 8.9 min (140 k-points) on 16 vCPUs (AMD EPYC).", "r²SCAN single point (32 atoms, 144 k-points, spin-polarised): 8.0 min on 16 vCPUs (AMD EPYC).", "Together these used 5.9 vCPU-hours."]}}